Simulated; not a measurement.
{"formula": "Fe15Ir", "space_group": "Pm-3m", "property": "magnetic ground state among collinear orders", "method": {"name": "r²SCAN", "program": "dft", "known_error": "On metals of V to Ni other than oxides and halides in our tests, it told rightly whether a magnet has a net moment or is an antiferromagnet in 82 of 96, made strong magnets' net moments 14% too large on average, and gave moments to 13 of 22 that have no magnetic order. Its competing phases and elements may have used one too. Put on one zero, their energies agreed within 0.13 meV per atom in nine of ten, but about one magnetic run in fifty ended in another state."}, "notes": ["The moments are spins alone, and a site's is that within a sphere whose radius is about 0.4 of its atom's shortest bond.", "A label such as Fe1 counts that element's sites, in the structure's order.", "The values with spin–orbit coupling rest on a further run, with no atom moved and the spins started along c. All the others leave it out.", "Moments that are too large can reverse the polarisation's sign, as they do in iron.", "In our tests r²SCAN made most magnetic metals' net moments too large, a few by over half. A weak moment can be several times too large, and even a large one may not be real."], "caution": "Some of these results are doubtful; see the notes after them.", "structure": {"cell": {"a": 5.762}, "sites": [["Fe", "1a", 0, 0, 0], ["Fe", "3c", 0, 0.5, 0.5], ["Fe", "3d", 0.5, 0, 0], ["Fe", "8g", 0.2468, 0.2468, 0.2468], ["Ir", "1b", 0.5, 0.5, 0.5]], "relaxed_in": "r²SCAN", "starting_structure": "a calculated one, made by putting other elements into a structure from the Materials Project or the Crystallography Open Database and relaxing it with the learned potential PET-OMat"}, "values": {"magnetic_order": "ferromagnetic", "kind_of_order_is_decided_in_this_method": true, "net_moment_μB_per_formula_unit": 40.9, "magnetisation_T": 2.49, "site_moments_μB": {"Fe1": 2.71, "Fe2": 2.82, "Fe3": 2.81, "Fe4": 2.86, "Ir": 0.67}, "spin_polarisation_at_fermi_level_percent": -63, "with_spin_orbit": {"sizes_of_spin_moments_μB": {"Fe": {"from": 2.72, "to": 2.86}, "Ir": 0.65}, "net_spin_moment_μB_per_formula_unit": 40.94}, "without_it_on_the_same_k_points": {"sizes_of_spin_moments_μB": {"Fe": {"from": 2.72, "to": 2.87}, "Ir": 0.67}, "net_spin_moment_μB_per_formula_unit": 41.01}, "list_of_orders": [{"order": "parallel spins", "energy_meV_per_magnetic_atom": 0}, {"order": "parallel spins on Fe2, Fe3 and Fe4 with Fe1 opposed", "energy_meV_per_magnetic_atom": 85}, {"order": "spins opposed in 1/4 of the Fe1–Fe4 pairs at 2.46 Å, 1/4 of the Fe3–Fe4 pairs at 2.48 Å and 1/4 of the Fe2–Fe4 pairs at 2.51 Å", "energy_meV_per_magnetic_atom": 167}, {"order": "spins opposed in all of the Fe1–Fe4 pairs at 2.46 Å, none of the Fe3–Fe4 pairs at 2.48 Å and all of the Fe2–Fe4 pairs at 2.51 Å", "energy_meV_per_magnetic_atom": 365}]}, "ground_state": {"method": "r²SCAN", "program": "dft", "energy_above_hull_meV_per_atom": 0}, "notes_on_the_results": {"notes": ["By their coarse meshes of k-points, the list's energies can be several meV off.", "The polarisation is averaged over about 0.1 eV, and is negative since it favours the minority spin.", "This is the lowest state found from 12 collinear starts. The list's distances and energies, per Fe, are from rougher runs with fewer k-points, on the structure relaxed from parallel spins. With the two compared states relaxed and with the full k-points, the best other state lies 152 meV per Fe higher. The list leaves out further states, from +259 up."]}}